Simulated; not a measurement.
{"formula": "CoPtIrO6", "space_group": "P-31c", "property": "lattice thermal conductivity", "of": {"temperature_K": 600}, "method": {"name": "the phonons' Boltzmann equation with three-phonon, four-phonon and isotope scattering but none by electrons or spins, and wave-like tunnelling between branches, on forces from r²SCAN+U", "program": "The DFT code, phono3py 4.13 and FourPhonon 1.3, with our own scripts for the force constants", "known_error": "In our test on six metals, against the lattice's part in published calculations that have the electrons' scattering, three came within 15% and three were about 2 to 4 times too high, and four carbides and nitrides that we checked for their high values were 4 to 9 times too high."}, "notes": ["The crystal is taken as perfectly ordered, and any mixing of its elements on one kind of site, as in a solid solution, would usually lower the conductivity, and greatly if their masses differ widely.", "The conductivity is a mean over directions, for the perfect lattice as it is at 0 K, whether or not that survives to this temperature.", "The force constants were fitted to the forces in 78 randomly displaced supercells, without the long-range forces of Born charges, which need a gap.", "The forces are those of the ferrimagnetic state that was calculated, at 0 K. Heat that the spins carry is left out, and so is their scattering of phonons. That scattering would lower the lattice's part, above all where the spins are disordered.", "The strongest bonds set the cubic forces' share, which says little of a loosely held atom.", "The carriers' medians are weighted by the heat that each mode carries, and that of the free path needn't be the product of the other two. These medians follow whichever modes still carry the heat, so more scattering can raise them.", "Branches are counted from the lowest at each wavevector.", "The phonons' mesh has 405 wavevectors, and a listed mode's share of the heat is that of all its equivalent wavevectors together. The modes nearest Γ also stand for the longer waves that the mesh misses, so their shares, and those of the lowest frequencies, depend on the mesh.", "Tunnelling between branches is in the conductivity, and is left out of the shares of the heat and of the medians.", "The heat capacity and the diffusivity too are the vibrations' alone.", "The supercells' electrons are smeared by 0.2 eV, which weakens any anomaly that comes from the Fermi surface.", "Wavevectors q are in the reciprocal axes of the conventional cell.", "The values leave out spin–orbit coupling.", "The remaining notes are on the crystal's structure and ground state.", "The magnetic orders were compared without spin–orbit coupling, which is strong on Ir, and can change which is lowest.", "r²SCAN+U can choose the wrong magnetic order, or give one to a crystal that really has none."], "caution": "Some of these results are doubtful; see the notes after them.", "structure": {"cell": {"a": 5.111, "c": 8.663}, "sites": [["Co", "2b", 0, 0, 0], ["Pt", "2c", "1/3", "2/3", 0.25], ["Ir", "2d", "2/3", "1/3", 0.25], ["O", "12i", 0.008, 0.3535, 0.6286]], "relaxed_in": "r²SCAN+U (U = 2.3 eV on Co)", "starting_structure": "a calculated one from the Alexandria database"}, "values": {"conductivity_W_per_m_K": 4.9, "conductivity_by_axis_W_per_m_K": {"a": 5.9, "b": 5.9, "c": 3.0}, "isotopically_pure_conductivity_W_per_m_K": 4.9, "conductivity_in_100_nm_grains_W_per_m_K": 4.0, "conductivity_by_axis_within_one_100_nm_grain_W_per_m_K": {"a": 4.8, "b": 4.8, "c": 2.5}, "frequency_below_which_heat_is_carried_in_100_nm_grains_cm-1": {"50%": 89, "90%": 216}, "percent_of_heat_by_the_lowest_three_branches_in_100_nm_grains": 48, "lattice_thermal_diffusivity_mm2_per_s": 1.4, "isochoric_heat_capacity_MJ_per_m3_K": 3.5, "heat_carriers": {"median_free_path_nm": 14, "median_speed_km_per_s": 2.4, "median_lifetime_ps": 5.3, "percent_of_heat_capacity_that_carries_half_the_heat": 2.0}, "frequency_below_which_heat_is_carried_cm-1": {"50%": 82, "90%": 188}, "percent_of_heat_by_frequency_cm-1": {"0 to 50": 25, "50 to 100": 42, "100 to 150": 19, "150 to 200": 5, "200 to 250": 1, "250 to 300": 2, "300 to 350": 2, "over 350": 3}, "percent_of_heat_by_branch": {"1": 16, "2": 23, "3": 16, "4": 8, "5": 10, "6": 7, "7 to 54": 21}, "modes_that_carry_the_most_heat": [{"branch": 1, "at": "q = (1/9, 0, 1/5)", "equivalent_wavevectors": 12, "frequency_cm-1": 27, "speed_km_per_s": 2.6, "lifetime_ps": 35, "percent_of_heat": 5.1}, {"branch": 3, "at": "q = (1/9, 0, 0)", "equivalent_wavevectors": 6, "frequency_cm-1": 46, "speed_km_per_s": 5.4, "lifetime_ps": 12, "percent_of_heat": 4.5}, {"branch": 2, "at": "q = (1/9, 0, 0)", "equivalent_wavevectors": 6, "frequency_cm-1": 27, "speed_km_per_s": 3.2, "lifetime_ps": 30, "percent_of_heat": 4.1}, {"branch": 3, "at": "q = (1/9, 0, 1/5)", "equivalent_wavevectors": 12, "frequency_cm-1": 57, "speed_km_per_s": 5.0, "lifetime_ps": 5.2, "percent_of_heat": 2.8}, {"branch": 2, "at": "q = (1/9, 0, 1/5)", "equivalent_wavevectors": 12, "frequency_cm-1": 31, "speed_km_per_s": 3.3, "lifetime_ps": 8.0, "percent_of_heat": 1.9}, {"branch": 5, "at": "q = (2/9, 0, 1/5)", "equivalent_wavevectors": 12, "frequency_cm-1": 94, "speed_km_per_s": 4.5, "lifetime_ps": 5.3, "percent_of_heat": 1.8}, {"branch": 3, "at": "q = (0, 0, 1/5)", "equivalent_wavevectors": 2, "frequency_cm-1": 31, "speed_km_per_s": 3.9, "lifetime_ps": 26, "percent_of_heat": 1.7}, {"branch": 2, "at": "q = (1/9, 1/9, 0)", "equivalent_wavevectors": 6, "frequency_cm-1": 42, "speed_km_per_s": 3.1, "lifetime_ps": 19, "percent_of_heat": 1.7}], "heat_capacity_weighted_anharmonic_linewidth_percent_of_frequency": 2.1, "cubic_forces_at_classical_thermal_displacements_percent_of_harmonic": 20, "four_phonon_percent_of_heat_carrying_phonons_scattering": 10, "tunnelling_percent_of_conductivity": 8}, "ground_state": {"method": "r²SCAN+U", "program": "dft", "energy_above_hull_meV_per_atom": 97, "magnetic_order": "ferrimagnetic"}, "notes_on_the_results": {"notes": ["In r²SCAN+U the crystal has no gap, or one of under 0.1 eV. Heat that electrons carry, which is most of a good metal's, is left out, and so is their scattering of phonons. In our test, InAs, InSb and black phosphorus, whose calculated gaps are under 0.1 eV, came within 13% of their measured conductivities. Cu, TiC and θ-TaN came within 15% of the lattice's part in published calculations that have that scattering, but W was 4 times as high. Al was about 2 to 3.5 times as high as published even without it. TiN, HfN, TaC and NbC, which were checked for their high values, were 4 to 9 times as high as published lattice parts.", "The conductivity would be 12% higher without four-phonon scattering, and unchanged in the relaxation-time approximation.", "Our own correction for the longest sound waves, which phono3py's mesh samples poorly, gives 9% of the conductivity.", "The grains' walls are taken to scatter every phonon. The conductivity in grains includes 0.41 W/(m K) of tunnelling, which was calculated again with the walls' scattering added to the modes' widths. The values by axis within one grain include tunnelling.", "Tunnelling isn't calculated again for the mean values without four-phonon scattering and with one isotope of each element, but is held at 0.41 W/(m K).", "By the fitted force constants, the lowest optical mode at Γ is 72 cm⁻¹, moving the atoms mostly perpendicular to c, with 42% of its kinetic energy on Pt, 41% on Ir and 16% on O; and the lowest mode of the waves that double the cell, at A, is 49 cm⁻¹, moving the atoms mostly perpendicular to c, with 38% of its kinetic energy on Pt, 37% on Ir and 17% on O. A mode can be low because its atoms are heavy, so these shares needn't show which atom is held most loosely.", "A separate calculation of its harmonic spectrum, by frozen waves, found no imaginary mode at its own wavevectors.", "The remaining notes are on the crystal's structure and ground state.", "The Co and Ir ions lie on a symmetry axis and, by a rough count from the net moment, may have their d level partly filled, and no run started from a Jahn–Teller distortion that alternates from ion to ion. So r²SCAN+U could have missed a gap that needs such a distortion, or an order of the orbitals or charges.", "The crystal comes out as a metal with its U, which suits insulators: a U favours moments, and an order of charges or orbitals that would open a gap can be missed.", "Spin–orbit coupling takes the ground state's density of states at the Fermi level from 0.15 to 0.21 per eV per atom."]}, "run_times": {"this_property": ["Drawing of randomly displaced supercells: 2 s on 4 vCPUs (AMD EPYC).", "r²SCAN+U single point, 82 runs (spin-polarised): from 48 s (54 atoms, 3×3×3 k-mesh) to 12 min (90 atoms, 48 k-points) on 16 vCPUs, summing to 3.4 h.", "phono3py and FourPhonon, phonon Boltzmann transport with three-phonon scattering and randomly sampled four-phonon processes, after a fit of force constants to given forces (18 atoms, 405 three-phonon q-points): 4.0 min on 16 vCPUs (AMD EPYC).", "Together these used 55 vCPU-hours."]}}